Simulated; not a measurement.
{"what": "Modifying a surface, as before an etch: added O, on bare Nb(100)", "coverage": "16 O atoms in the cell, which is 18.4 per nm², or 2 for each (1×1) cell of the unreconstructed face", "series": "The coverage changes, through 1, 2, 4, 6, 8, 12, 16 and 24 in the cell.", "method": "Plane-wave PAW DFT in our DFT code, with a smooth cutoff centred on 570 eV, a shifted 4×4 mesh, a dipole correction, and Gaussian smearing of 0.2 eV, extrapolated to zero. Slabs and gases were relaxed in r²SCAN+rVV10. RPBE and rev-vdW-DF2 are single points on the r²SCAN+rVV10 structures and lattice, and of those only rev-vdW-DF2 has dispersion. The cell keeps the untreated lattice, so a modified layer can be strained. Energies have no zero-point, thermal or spin–orbit terms, and none is a barrier. Each slab's energy had a search for lower electronic states, spin-polarised ones included. Each gas is the lowest of a few shapes, in each functional's own lowest spin, which needn't be the measured ground state.", "starting_surface": "Nb₅₆, over 86.8 Å². The slab was cut from the bulk crystal, with 7 atomic layers. The lowest 2 are held at the bulk's places.", "search": "Basin hopping with short anneals, on the learned potentials PET-MAD-XS and PET-MAD-S (1.6), which have no spin, tried 23,415 structures, with the added atoms on the surface, in its bonds and beneath it. From the lowest, 200 more were tried on another learned potential. The lowest structures at a neighbouring coverage (after a further search) were also tried here, first on a learned potential. The structure shown was missed by this coverage's own search, and found by a further search from a neighbouring coverage's lowest. The surface's own atoms could move, but none was added or lost. A structure didn't count if a molecule had come off, if two like added atoms had bonded, if one lay among the held atoms, or if it stood over 6 Å above the starting top. DFT calculated 13 of them and relaxed 9, with PET-MAD-S choosing the optimiser's steps. 9 others went uncalculated, for want of time. The lowest in this cell needn't be the real surface's form, nor one that it can reach.", "known_errors": "This kind's check against measurements passed for structures, and missed for energies and levels. In r²SCAN+rVV10, 25 bond lengths of adatoms on metals, Si and Ge were off by a mean 1.3% (0.03 Å), and the commonest site was right in all 30 layers, though for I on Ni(100) the lowest structure was a rebuilt one, and not the measured overlayer. It overbound H, O, Cl and I on metals by a mean 12% of the bond to the free atom (0.41 eV in 14 cases, against a mark of 8%), and by 28% in the four with a halogen. On those 14, rev-vdW-DF2 erred by 12% and RPBE by 5%. They take the lowest calculated coverage, which can be below the measured one. In r²SCAN+rVV10, eight changes of a work function, ionisation energy or electron affinity were off by a mean 38% (0.51 eV, against a mark of 25%), and 11 of 12 measured signs were right. The largest error was 87% (2.6 eV), for O on diamond, where the search found a rebuilt layer that the real surface needn't have. Against nine measured enthalpies of reactions among main-group gases, the bare electronic energies were off by a mean 2% (0.16 eV) in r²SCAN+rVV10, 8% in RPBE, 5% in rev-vdW-DF2 and 2% in HSE06. Against four of tungsten's fluorides, which also lack spin–orbit coupling, r²SCAN+rVV10 overbound by a mean 7% (0.9 eV). Removal energies haven't been checked against measurements, and aren't etch rates. They can jump by several eV between coverages, with how well the hole heals. Of about 1,600 whose remaining atoms another calculation also reached, a fifth were over 10% lower with the rest in its lowest known form. RPBE's removal energies can be far below the others'. In one test each on Si, TiN and HfO₂, relaxing the slabs in RPBE at its own volume raised them by 1, 5 and 19% (up to 0.65 eV), which closed under a fifth of that difference. A second search, twice as hard and from another seed, ended over 0.05 eV a cell above or below the first in 3 of 78 plain overlayers, and in 33 of 76 rebuilt layers. Those 33 differed by a median 3% of the mean reaction energy (0.04 eV), and four by over 10%. On the same structures and one k-point, VASP differed from our DFT code by a mean 0.7% in both 173 reaction energies (0.01 eV) and 100 removal energies (0.03 eV). Lower structures can still have been missed. A rebuilt layer's shift of levels depends on the structure that its search ended in, which all the methods share. In 76 such layers a second search moved it by a mean 22% (0.24 eV) in r²SCAN+rVV10, and by up to 2 eV, with a change of sign. It moved 78 plain overlayers' shifts by a mean 4%, and seven of those by 0.05 to 0.5 eV.", "doubts": ["Some of these results are doubtful; see the notes after them."], "lowest_structure_in_r²SCAN+rVV10": "Back bonds broken in the cell: 12. Added atoms that lie beneath a neighbour: 4. Atoms other than H, N, O, S and halogens that lie over 1.2 Å from the starting places that they best match: 4 Nb (up to 1.7 Å).", "reaction_energies_eV (negative is downhill)": [{"reaction": "1/2 O₂(g) → O(surface)", "mean_from_the_starting_surface": {"r²SCAN+rVV10": -4.84, "RPBE": -4.02, "rev-vdW-DF2": -4.6}, "methods_on_its_sign": "they agree", "mean_from_12_to_16_in_the_cell": {"r²SCAN+rVV10": -4.47, "RPBE": -3.61, "rev-vdW-DF2": -4.23}}, {"reaction": "O(g) → O(surface)", "mean_from_the_starting_surface": {"r²SCAN+rVV10": -7.67, "RPBE": -6.91, "rev-vdW-DF2": -7.68}, "methods_on_its_sign": "they agree"}, {"reaction": "H₂O(g) → O(surface) + H₂(g)", "mean_from_the_starting_surface": {"r²SCAN+rVV10": -2.36, "RPBE": -1.66, "rev-vdW-DF2": -2.17}, "methods_on_its_sign": "they agree"}], "taking_off_an_atom": {"about": "The energy to take one atom of the surface into the gas, alone or with ligands from within 5 Å. PET-MAD-S ranked up to 12 unlike atoms that have enough within that reach, mostly with only their own and the nearest others, and DFT relaxed what the easiest of those left behind. That had no further search, so each value is an upper bound on its reaction's energy in this cell. A lone atom was taken from a modified site. Bonds and moves are net changes, since a like atom can drop into the hole. Only these products were tried.", "from_this_surface": [{"leaves_as": "Nb(g)", "its_unpaired_electrons_in_r²SCAN+rVV10": 5, "energy_eV": {"r²SCAN+rVV10": 7.76, "RPBE": 6.76, "rev-vdW-DF2": 8.28}, "methods_on_the_sign": "they agree", "bonds_cut": {"Nb–Nb": 4, "Nb–O": 4}, "atoms_tried": 10, "largest_move_of_the_rest_Å": 0.43, "doubts": ["Some of these results are doubtful; see the notes after them."], "notes_on_the_results": {"doubts": ["It's magnetic in r²SCAN+rVV10 (2.3 μB over all atoms) but hardly or not at all in RPBE, so that may be r²SCAN's known excess of magnetism."]}}, {"leaves_as": "NbO₂(g)", "its_unpaired_electrons_in_r²SCAN+rVV10": 1, "energy_eV": {"r²SCAN+rVV10": 8.04, "RPBE": 5.72, "rev-vdW-DF2": 7.37}, "methods_on_the_sign": "they agree", "bonds_cut": {"Nb–Nb": 2, "Nb–O": 5}, "its_ligands": "It had 2 of its 2 ligands already.", "atoms_tried": 11, "largest_move_of_the_rest_Å": 0.64, "doubts": ["Some of these results are doubtful; see the notes after them."], "with_the_rest_in_its_lowest_known_form": {"about": "Another calculation reached a lower structure of the remaining atoms, by taking NbO₂ off the surface with added O (16 in the cell), in another structure of that surface. Getting there from this one may take several hops, which weren't calculated, or only another order of the spins.", "energy_eV": {"r²SCAN+rVV10": 7.18, "RPBE": 4.51, "rev-vdW-DF2": 6.45}, "doubts": ["Some of these results are doubtful; see the notes after them."], "notes_on_the_results": {"doubts": ["It's magnetic in r²SCAN+rVV10 (2.7 μB over all atoms) but hardly or not at all in RPBE, so that may be r²SCAN's known excess of magnetism."]}}, "notes_on_the_results": {"doubts": ["It's magnetic in r²SCAN+rVV10 (2.6 μB over all atoms) but hardly or not at all in RPBE, so that may be r²SCAN's known excess of magnetism."]}}], "from_the_starting_surface": [{"leaves_as": "Nb(g)", "its_unpaired_electrons_in_r²SCAN+rVV10": 5, "energy_eV": {"r²SCAN+rVV10": 7.13, "RPBE": 6.56, "rev-vdW-DF2": 7.65}, "methods_on_the_sign": "they agree", "bonds_cut": {"Nb–Nb": 4}, "atoms_tried": 3, "largest_move_of_the_rest_Å": 0.21, "doubts": ["Some of these results are doubtful; see the notes after them."], "notes_on_the_results": {"doubts": ["It's magnetic in r²SCAN+rVV10 (2.5 μB over all atoms) but hardly or not at all in RPBE, so that may be r²SCAN's known excess of magnetism."]}}]}, "the_modified_layer": {"about": "All in r²SCAN+rVV10, as means over each group. For the surface's own atoms, two numbers are the values before and after the modification. Bonds are judged by distance. A back bond joins two of the starting surface's atoms, other than H and terminal groups, and counts as broken once it's 25% longer or another atom has gone into it. ICOHP (more negative for a stronger covalent bond, and not a bond energy) and the bond order ICOBI come from our DFT code's own, still provisional projection, and compare only between bonds of the same elements. Bader's charges are left out where their basins are in doubt. Löwdin's depend on the projection, and show only trends.", "added_atoms": [{"atoms": "8 O, bonded to 4 Nb", "height_over_those_Å": 0.73, "Bader_charge_e": -1.31, "Löwdin_charge_e": -0.68, "O–Nb": {"length_Å": 2.127, "range_Å": [2.06, 2.26], "ICOHP_eV": -3.54, "ICOBI": 0.44}}, {"atoms": "4 O, bonded to 2 Nb", "height_over_those_Å": 0.98, "Bader_charge_e": -1.14, "Löwdin_charge_e": -0.63, "O–Nb": {"length_Å": 1.918, "range_Å": [1.84, 2.0], "ICOHP_eV": -6.44, "ICOBI": 0.9}}, {"atoms": "3 O, bonded to 6 Nb, with at least one of those over 0.6 Å above it", "height_over_those_Å": 0.01, "Bader_charge_e": -1.39, "Löwdin_charge_e": -0.59, "O–Nb": {"length_Å": 2.193, "range_Å": [2.0, 2.41], "ICOHP_eV": -2.7, "ICOBI": 0.31}}, {"atoms": "1 O, bonded to 7 Nb, with at least one of those over 0.6 Å above it", "height_over_those_Å": 0.11, "Bader_charge_e": -1.35, "Löwdin_charge_e": -0.73, "O–Nb": {"length_Å": 2.363, "range_Å": [2.28, 2.6], "ICOHP_eV": -1.83, "ICOBI": 0.23}}], "lowest_and_highest_added_atom_over_the_starting_top_Å": [-4.67, 2.09], "mean_distance_to_the_nearest_like_added_atom_Å": {"O": 2.82}, "the_surface's_atoms": [{"atoms": "19 Nb, bonded to 1 O of the added atoms", "rise_Å": 0.12, "Bader_charge_e": [0.04, 0.25], "change_of_Löwdin_charge_e": 0.11, "back_bonds_an_atom": {"before": 8.2, "kept": 7.8, "broken": 0.3, "new": {"Nb": 0.3}}, "kept_back_bonds": {"to": "Nb", "length_Å": [2.852, 2.907], "ICOHP_eV": [-1.85, -1.67], "ICOBI": [0.46, 0.426]}}, {"atoms": "6 Nb, bonded to 2 O of the added atoms", "rise_Å": 0.17, "Bader_charge_e": [0.01, 0.46], "change_of_Löwdin_charge_e": 0.25, "back_bonds_an_atom": {"before": 8.0, "kept": 7.3, "broken": 0.7, "new": {"Nb": 0.3}}, "kept_back_bonds": {"to": "Nb", "length_Å": [2.828, 2.906], "ICOHP_eV": [-1.94, -1.58], "ICOBI": [0.497, 0.418]}}, {"atoms": "6 Nb, bonded to 4 O of the added atoms", "rise_Å": 0.61, "Bader_charge_e": [-0.1, 1.45], "change_of_Löwdin_charge_e": 0.89, "back_bonds_an_atom": {"before": 4.7, "kept": 3.7, "broken": 1.0, "new": {"Nb": 0.3}}, "kept_back_bonds": {"to": "Nb", "length_Å": [2.776, 2.94], "ICOHP_eV": [-2.18, -1.49], "ICOBI": [0.64, 0.46]}}, {"atoms": "2 Nb, bonded to 5 O of the added atoms", "rise_Å": 1.06, "Bader_charge_e": [-0.1, 2.11], "change_of_Löwdin_charge_e": 1.21, "back_bonds_an_atom": {"before": 5.0, "kept": 2.0, "broken": 3.0}, "kept_back_bonds": {"to": "Nb", "length_Å": [2.742, 2.83], "ICOHP_eV": [-2.3, -1.53], "ICOBI": [0.662, 0.443]}}], "broken_back_bonds_in_the_cell": 12, "the_cell's_net_and_summed_absolute_moments_μB": {"before": [0.0, 4.4], "after": [0.71, 2.3], "note": "2.0 of that last sum lies on the held atoms at the slab's back, and not in the modified layer."}}, "levels_eV": {"work_function_before_and_after": {"r²SCAN+rVV10": [3.66, 4.0], "RPBE": [3.42, 3.79], "rev-vdW-DF2": [3.86, 4.25]}, "its_change": {"r²SCAN+rVV10": 0.34, "RPBE": 0.36, "rev-vdW-DF2": 0.38}}, "other_structures": {"others_that_r²SCAN+rVV10_relaxed_to_within_0.01_to_0.2_eV_a_cell": 1, "some_with_other_sites_or_bonds (which needn't be the next lowest)": [{"r²SCAN+rVV10_energy_above_this_one_eV_a_cell": 0.19, "added_atoms": "8 O bonded to 4 Nb; 4 O bonded to 2 Nb; 2 O bonded to 6 Nb, with at least one of those over 0.6 Å above it; 2 O bonded to 7 Nb, with at least one of those over 0.6 Å above it. Broken bonds of the surface's own: 12."}]}, "structure": {"about": "Relaxed in r²SCAN+rVV10, in Cartesian Å, and without its 16 deepest atoms.", "cell": [[9.317, 0.0, 0.0], [0.0, 9.317, 0.0], [0.0, 0.0, 29.0]], "added": ["O 4.90 7.24 13.80", "O 7.19 0.26 13.74", "O 2.53 4.89 13.67", "O 0.18 2.58 13.59", "O 2.10 7.36 12.69", "O 4.97 4.46 12.63", "O 4.47 0.44 12.62", "O 2.57 2.09 12.57", "O 0.25 9.06 12.56", "O 7.39 6.87 12.56", "O 9.03 4.96 12.53", "O 6.67 2.63 12.53", "O 7.00 0.04 10.97", "O 0.09 7.02 7.06", "O 4.60 2.26 7.06", "O 5.75 5.89 7.04"], "others": ["Nb 6.02 8.39 12.85", "Nb 3.73 6.10 12.74", "Nb 8.37 1.44 12.68", "Nb 1.41 3.80 12.60", "Nb 0.12 6.98 12.16", "Nb 4.59 2.48 12.16", "Nb 2.37 0.04 12.16", "Nb 6.97 4.76 12.10", "Nb 4.70 9.29 10.49", "Nb 2.41 7.02 10.48", "Nb 4.62 4.78 10.45", "Nb 6.91 7.09 10.45", "Nb 9.25 0.03 10.44", "Nb 6.97 2.32 10.42", "Nb 2.25 2.29 10.39", "Nb 9.22 4.62 10.36", "Nb 0.05 7.02 9.09", "Nb 4.63 2.34 9.09", "Nb 2.36 9.30 8.80", "Nb 2.27 4.67 8.79", "Nb 9.26 2.34 8.73", "Nb 6.93 4.73 8.71", "Nb 6.96 0.03 8.69", "Nb 4.67 6.98 8.62", "Nb 2.25 2.26 7.07", "Nb 2.31 6.99 7.07", "Nb 0.07 0.06 7.07", "Nb 9.31 4.68 7.06", "Nb 4.43 4.38 7.06", "Nb 4.65 0.04 7.06", "Nb 6.94 2.34 7.05", "Nb 7.27 7.19 7.04", "Nb 4.68 6.96 5.35", "Nb 6.96 4.69 5.33", "Nb 9.29 2.34 5.32", "Nb 6.99 0.02 5.28", "Nb 2.30 4.66 5.28", "Nb 2.36 9.29 5.28", "Nb 0.04 7.01 5.02", "Nb 4.64 2.30 5.02"]}, "notes_on_the_results": {"doubts": ["It's magnetic in r²SCAN+rVV10 (2.3 μB over all atoms) but hardly or not at all in RPBE, so that may be r²SCAN's known excess of magnetism.", "Of the starting surface: It's magnetic in r²SCAN+rVV10 (4.4 μB over all atoms) but hardly or not at all in RPBE, so that may be r²SCAN's known excess of magnetism."]}, "run_times": ["r²SCAN+rVV10 relaxation of the starting surface in our DFT code, with other functionals' single points (56 atoms): 2,202 s on 32 vCPUs (AMD EPYC).", "r²SCAN+rVV10 relaxations of a gas in our DFT code, with other functionals' single points, 6 runs (1 to 3 atoms): 29 to 966 s each on 8 vCPUs (AMD EPYC, Intel Xeon).", "relaxations with the treatment undone, on the learned potential PET-MAD-S (1.6): 39 s on 32 vCPUs (AMD EPYC 9755).", "r²SCAN+rVV10 relaxations of the surfaces that products leave behind, in our DFT code, with other functionals' single points, 2 runs (55 to 69 atoms): 3,825 to 10,202 s each on 32 vCPUs (Intel Xeon, Intel Xeon 6975P-C).", "basin hopping on the learned potentials PET-MAD-XS and PET-MAD-S (1.6), 3 runs (72 atoms): 1,500 to 2,305 s each on 16 vCPUs (AMD EPYC, Intel Xeon).", "random changes to structures, with no calculation: 6 s on 4 vCPUs (AMD EPYC).", "relaxations with a learned potential, and not DFT, 2 runs (72 atoms): 2 to 31 s each on one shared H100.", "r²SCAN+rVV10 relaxations of a coverage's candidates in our DFT code, with other functionals' single points, 2 runs (72 atoms): 8,308 to 20,775 s each on 32 vCPUs (AMD EPYC 9755, Intel Xeon 6975P-C)."]}